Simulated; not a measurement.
{"formula": "Ca3ZrSi2O9", "space_group": "P2_1/c", "property": "the electronic and static permittivities, Born charges and optical vibrations at Γ", "method": {"name": "the dielectric response, starting from the crystal as relaxed in LDA", "program": "our DFT code", "run_in": "LDA", "as_run": ["Our DFT code calculated the response to a field and the vibrations at Γ by perturbation theory in LDA, for the relaxed crystal."], "by_quantity": ["birefringence: LDA, of the electrons alone, at long wavelengths; in size", "refractive index: LDA, of the electrons alone, at long wavelengths"], "in_general": "Perturbation theory gives the electronic permittivity and, except in most magnets, the Born charges. Where it can't take the ground state's functional, another stands in. Harmonic vibrations give the ions' part. Against measurements, r²SCAN's electronic permittivity was typically 5% off (HSE06's 2%), at worst 31% high or 66% low, and the top frequency 3%. Across 120 crystals, r²SCAN's static permittivity was typically 4% off below 20, and 21% above. Our DFT code gives the electrons' response and force constants. A repeat uses VASP. Our own scripts take slopes where runs give only forces or Berry phases, impose symmetry and sum rules, find the modes, and apply Gonze and Lee's formulas."}, "notes": ["Our DFT code calculated the response to a field and the vibrations at Γ by perturbation theory in LDA, for the relaxed crystal."], "values": {"electronic_permittivity": 3.39, "static_permittivity": 12.4, "refractive_index": 1.841, "birefringence": 0.026, "lowest_optical_vibration_at_Γ_in_cm⁻¹": 69, "highest_vibration_at_Γ_without_the_longitudinal_shift_in_cm⁻¹": 1052, "highest_vibration_at_Γ_with_the_longitudinal_shift_in_cm⁻¹": 1091}, "structure": {"cell": {"a": 7.273, "b": 10.05, "c": 10.254, "beta": 91.01}, "sites": [["Ca", "4e", 0.1178, 0.1744, 0.09], ["Ca", "4e", 0.3644, 0.0791, 0.3882], ["Ca", "4e", 0.3743, 0.6972, 0.3984], ["Zr", "4e", 0.1223, 0.568, 0.1142], ["Si", "4e", 0.1667, 0.6225, 0.6837], ["Si", "4e", 0.3995, 0.1341, 0.8102], ["O", "4e", 0.0854, 0.008, 0.253], ["O", "4e", 0.0974, 0.1102, 0.5125], ["O", "4e", 0.105, 0.7368, 0.247], ["O", "4e", 0.1412, 0.6232, 0.529], ["O", "4e", 0.3037, 0.5031, 0.2641], ["O", "4e", 0.3459, 0.6089, 0.0144], ["O", "4e", 0.3541, 0.2342, 0.2253], ["O", "4e", 0.3783, 0.168, 0.9618], ["O", "4e", 0.3842, 0.6049, 0.7283]], "relaxed_in": "LDA", "starting_structure": "a measured one from the Crystallography Open Database"}, "notes_on_the_results": {"notes": ["Electronic permittivity ε∞, with the ions held: 3.34 along b, and from 3.39 to 3.44 in the plane of a and c, with a mean of 3.39. Well below the gap and above the vibrations, the mean gives a refractive index of 1.841, and the birefringence is 0.026.", "Born charges in e, as means over directions, with their range over an element's sites: Ca +2.38 to +2.51, Zr +4.79, Si +3.14 to +3.15, O −2.26 to −1.88.", "Static permittivity, with the ions free and the cell held: 14.2 along b, and from 10.1 to 12.8 in the plane of a and c, with a mean of 12.4. Of the 8.97 that the ions add to the mean, 1.12 comes from the vibration at 92 cm⁻¹ (kinetic energy 49% O, 31% Ca and 10% Si) and 0.74 from that at 73 cm⁻¹ (52% O, 25% Ca and 19% Zr). The polar vibrations' mean frequency, weighted by what each adds and taken over inverse squares, is 146 cm⁻¹.", "Optical vibrations at Γ, without the longitudinal shift, run from 69 to 1052 cm⁻¹, and number 177. The lowest one's kinetic energy is 50% O, 25% Zr and 22% Ca, and the highest one's 60% O and 39% Si. With the field that a long polar wave brings, the highest frequency in any direction is 1091 cm⁻¹."]}, "run_times": {"this_calculation": ["Our DFT code, LDA DFPT Γ-point phonons, permittivity and Born charges with their ground state (60 atoms, 16 k-points, further k-points of its own for the field's response): 5.5 min on 16 vCPUs (Intel Xeon)."]}}